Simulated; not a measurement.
{"formula": "Ag2CuAlO4", "space_group": "P2/m", "property": "infrared spectrum", "method": {"name": "r²SCAN, from the harmonic vibrations at Γ and the Born charges, with those charges from Berry phases, and with the electronic permittivity in HSE06", "program": "dft", "known_error": "In our tests of r²SCAN on 200 measured infrared and Raman lines of 41 crystals, half of the frequencies were within 1.6% and nine in ten within 7%, soft ones worst, but no intensity was compared with a measurement; none of those tests was on a magnet."}, "notes": ["In our tests HSE06's electronic permittivity was 5% below the measured one in MnO, and 7 to 25% below PBEsol+U's in four oxides.", "By symmetry, the optical modes are 4Ag + 2Bg, seen in Raman spectra alone; and 5Au + 10Bu, seen in infrared spectra alone.", "Only a few kinds of bond are examined in naming a mode's motion, so it may also stretch others.", "The lines are at their harmonic, transverse frequencies. Stability away from Γ wasn't calculated. Intensities are areas, averaged over directions and for a mole of the formula as it's written. A relative one has the largest as 100, and is null where symmetry forbids the line. Brackets give the direction of the field that is absorbed. Only the main shares of the kinetic energy are given.", "The remaining notes are on the crystal's structure and ground state.", "r²SCAN can choose the wrong magnetic order, or give one to a crystal that really has none."], "caution": "Some of these results are doubtful; see the notes after them.", "structure": {"cell": {"a": 5.064, "b": 2.917, "c": 6.367, "beta": 105.37}, "sites": [["Ag", "1a", 0, 0, 0], ["Ag", "1e", 0.5, 0.5, 0], ["Cu", "1f", 0, 0.5, 0.5], ["Al", "1g", 0.5, 0, 0.5], ["O", "2m", 0.1261, 0, 0.3392], ["O", "2n", 0.3985, 0.5, 0.6597]], "relaxed_in": "r²SCAN", "starting_structure": "a calculated one, made by putting other elements into a structure from the Materials Project or the Crystallography Open Database and relaxing it with the learned potential PET-OMat"}, "values": {"infrared_active_lines": 15, "strongest_line_cm-1": 493, "its_intensity_km_per_mol": 1378, "total_intensity_km_per_mol": 4099, "highest_polar_longitudinal_frequency_cm-1": 644, "lines": [{"frequency_cm-1": 89, "symmetry": "Au (∥ b)", "relative_intensity": 0, "raman_active": false, "kinetic_energy": "Ag 65%, Cu 17%"}, {"frequency_cm-1": 92, "symmetry": "Bu (⊥ b)", "relative_intensity": 0, "raman_active": false, "kinetic_energy": "Ag 42%, Cu 27%, O 20%"}, {"frequency_cm-1": 94, "symmetry": "Au (∥ b)", "relative_intensity": 0, "raman_active": false, "kinetic_energy": "Ag 76%"}, {"frequency_cm-1": 140, "symmetry": "Bu (⊥ b)", "relative_intensity": 0, "raman_active": false, "kinetic_energy": "Ag 92%"}, {"frequency_cm-1": 154, "symmetry": "Bu (⊥ b)", "relative_intensity": 0, "raman_active": false, "kinetic_energy": "Ag 91%"}, {"frequency_cm-1": 242, "symmetry": "Bu (⊥ b)", "relative_intensity": 2, "raman_active": false, "kinetic_energy": "Cu 67%, Ag 21%"}, {"frequency_cm-1": 255, "symmetry": "Au (∥ b)", "relative_intensity": 0, "raman_active": false, "kinetic_energy": "Al 41%, Cu 34%, O 24%"}, {"frequency_cm-1": 354, "symmetry": "Bu (⊥ b)", "relative_intensity": 3, "raman_active": false, "kinetic_energy": "Al 55%, Ag 27%"}, {"frequency_cm-1": 359, "symmetry": "Bg", "relative_intensity": null, "raman_active": true, "kinetic_energy": "O 100%", "motion": "stretches Al–O"}, {"frequency_cm-1": 382, "symmetry": "Ag", "relative_intensity": null, "raman_active": true, "kinetic_energy": "O 100%", "motion": "stretches Cu–O"}, {"frequency_cm-1": 387, "symmetry": "Bg", "relative_intensity": null, "raman_active": true, "kinetic_energy": "O 100%", "motion": "stretches Cu–O"}, {"frequency_cm-1": 403, "symmetry": "Bu (⊥ b)", "relative_intensity": 24, "raman_active": false, "kinetic_energy": "Cu 48%, O 41%", "motion": "stretches Cu–O"}, {"frequency_cm-1": 457, "symmetry": "Au (∥ b)", "relative_intensity": 88, "raman_active": false, "kinetic_energy": "O 68%, Cu 19%", "motion": "stretches Cu–O"}, {"frequency_cm-1": 463, "symmetry": "Ag", "relative_intensity": null, "raman_active": true, "kinetic_energy": "O 100%", "motion": "stretches Al–O"}, {"frequency_cm-1": 493, "symmetry": "Bu (⊥ b)", "relative_intensity": 100, "raman_active": false, "kinetic_energy": "Al 66%, O 31%", "motion": "stretches Al–O"}, {"frequency_cm-1": 501, "symmetry": "Au (∥ b)", "relative_intensity": 14, "raman_active": false, "kinetic_energy": "O 70%, Al 29%", "motion": "stretches Al–O"}, {"frequency_cm-1": 510, "symmetry": "Bu (⊥ b)", "relative_intensity": 8, "raman_active": false, "kinetic_energy": "O 86%", "motion": "stretches Cu–O and Al–O"}, {"frequency_cm-1": 563, "symmetry": "Ag", "relative_intensity": null, "raman_active": true, "kinetic_energy": "O 100%", "motion": "stretches Cu–O"}, {"frequency_cm-1": 583, "symmetry": "Bu (⊥ b)", "relative_intensity": 54, "raman_active": false, "kinetic_energy": "O 72%, Al 20%", "motion": "stretches Al–O and Cu–O"}, {"frequency_cm-1": 639, "symmetry": "Bu (⊥ b)", "relative_intensity": 2, "raman_active": false, "kinetic_energy": "O 91%", "motion": "stretches Al–O"}, {"frequency_cm-1": 664, "symmetry": "Ag", "relative_intensity": null, "raman_active": true, "kinetic_energy": "O 100%"}]}, "ground_state": {"method": "r²SCAN", "program": "dft", "energy_above_hull_meV_per_atom": 0, "magnetic_order": "antiferromagnetic"}, "notes_on_the_results": {"notes": ["The second strongest line, at 457 cm⁻¹, is 88% as strong as the strongest, so a small error could make them change places.", "The Born charges, as means over directions and each element's atoms, are 1.16 for Ag, 2.12 for Cu, 3.02 for Al and −1.86 for O. A line's dipole needn't follow from the mean Born charges, since their principal values run from 0.60 to 1.93 for Ag, from 0.83 to 3.11 for Cu, from 1.59 to 4.46 for Al and from −2.37 to −1.30 for O.", "The remaining notes are on the crystal's structure and ground state.", "Without a U, the gap in r²SCAN of a compound with moments on an open d shell can be several times too narrow."]}, "run_times": {"this_property": ["r²SCAN finite-difference Γ-point phonons with their ground state (16 atoms, 140 k-points, spin-polarised): 3.6 min on 16 vCPUs (AMD EPYC).", "r²SCAN single point with Berry-phase polarisation, 17 runs (16 atoms, 312 k-points, spin-polarised): 18 s to 2.1 min each on 16 vCPUs, summing to 16 min.", "HSE06 single point (16 atoms, 48 k-points, spin-polarised): 32 s on 16 vCPUs (AMD EPYC).", "HSE06 DFPT permittivity and Born charges with their ground state (16 atoms, 48 k-points, further k-points of its own for the field's response, spin-polarised): 5.0 min on 32 vCPUs (AMD EPYC).", "Together these used 8.2 vCPU-hours."]}}